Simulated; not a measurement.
{"formula": "Rb2KAlAs2", "space_group": "Ibam", "property": "band gap", "method": {"name": "HSE06, without phonons or spin–orbit coupling, but for the values that name the coupling", "program": "dft", "known_error": "In our tests on 150 semiconductors to which it gave 1 to 4 eV, HSE06 missed the measured gap by 0.3 eV on average, and was up to about 1 eV too narrow in ionic ones."}, "values": {"band_gap_eV": 1.33, "gap_type": "direct", "valence_top_at": "Γ", "conduction_bottom_at": "Γ", "least_direct_gap_eV": 1.33, "band_gap_with_spin_orbit_eV": 1.33}, "structure": {"cell": {"a": 7.636, "b": 15.04, "c": 6.67}, "sites": [["Rb", "8j", 0.231, 0.3225, 0], ["K", "4a", 0, 0, 0.25], ["Al", "4b", 0.5, 0, 0.25], ["As", "8j", 0.1795, 0.5892, 0]], "relaxed_in": "r²SCAN+rVV10", "starting_structure": "a calculated one from the Open Quantum Materials Database"}, "ground_state": {"method": "r²SCAN+rVV10", "program": "dft", "energy_above_hull_meV_per_atom": 0, "band_gap_eV": 0.99, "magnetic_order": "none"}, "notes_on_the_results": {"notes": ["Spin–orbit coupling doesn't change the gap in r²SCAN on this structure, and so is taken not to change HSE06's."]}, "run_times": {"this_property": ["HSE06 single point with band energies (12 atoms, 48 k-points, bands at 5 k-points): 37 s on 16 vCPUs (Intel Xeon).", "r²SCAN single point, 2 runs (12 atoms): 8 s (32 k-points) and 24 s (96 k-points) on 4 vCPUs (Intel Xeon).", "r²SCAN single point with band energies, 2 runs (12 atoms, 32 k-points): 15 s (bands at 30 k-points) and 17 s (bands at 4 k-points) on 4 vCPUs (Intel Xeon).", "r²SCAN+SOC single point with band energies (12 atoms, 32 k-points, with a search for the band edges over many further k-points): 26 s on 16 vCPUs (Intel Xeon).", "Together these used 21 vCPU-minutes.", "Of these, the runs added for a study of the band edges with spin–orbit coupling (methods run: r²SCAN, r²SCAN+SOC) used 11 vCPU-minutes.", "A calculation may also rest on runs that weren't added for it."]}}